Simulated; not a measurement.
{"formula": "NaLi2Mg2SbO6", "space_group": "C2/m", "property": "refractive index and optical absorption", "method": {"name": "r²SCAN by independent particles, moved to HSE06's gap, without excitons, local fields, phonons or spin–orbit coupling", "program": "dft", "known_error": "In our tests on 54 crystals with direct gaps over 1.2 eV, it missed the refractive index measured below the gap by 3% on average, while Abbe numbers were about a quarter too high, and absorption near the edge was often only half the measured."}, "notes": ["If p, d or f levels of Sb form a band edge, spin–orbit coupling mixes them, which can shrink the spread between polarisations.", "The remaining notes are on the crystal's structure and ground state.", "The gap in r²SCAN is typically 20 to 30% too narrow, by our tests."], "structure": {"cell": {"a": 5.262, "b": 9.089, "c": 5.298, "beta": 107.38}, "sites": [["Na", "2a", 0, 0, 0], ["Li", "4g", 0, 0.3354, 0], ["Mg", "4h", 0, 0.1679, 0.5], ["Sb", "2d", 0, 0.5, 0.5], ["O", "4i", 0.2518, 0, 0.7167], ["O", "8j", 0.2197, 0.3386, 0.7194]], "relaxed_in": "r²SCAN", "starting_structure": "a calculated one from the Open Quantum Materials Database"}, "values": {"refractive_index_at_long_wavelengths": 1.73, "electronic_permittivity": 2.99, "refractive_index_at_589_nm": 1.75, "refractive_index_at_589_nm_by_polarisation": {"nearly perpendicular to the ab plane": 1.73, "at 3° from a": 1.75, "along b": 1.77}, "birefringence_at_long_wavelengths": 0.036, "birefringence_at_589_nm": 0.038, "abbe_number": 51, "onset_of_direct_absorption_at_1_per_μm_eV": 5.66, "onset_above_band_gap_eV": 0.17, "onset_of_direct_absorption_at_10_per_μm_eV": 6.0, "direct_absorption_at_589_nm_per_μm": 0, "efficiency_of_an_ideal_solar_cell_0.5_μm_thick_by_direct_absorption_percent": 0.0}, "ground_state": {"method": "r²SCAN", "program": "dft", "energy_above_hull_meV_per_atom": 22, "magnetic_order": "none"}, "notes_on_the_results": {"notes": ["Every transition is moved up by 1.02 eV, which makes the least direct gap 5.65 eV, as in HSE06. The band gap in HSE06 is 5.49 eV, and without phonons nothing is absorbed between the two.", "The transition across r²SCAN's least direct gap, at Γ, is allowed: its Kane energy 2|p|²/m is 2.45 eV, as a mean over polarisations. Another strong transition lies only 0.07 eV higher, and isn't counted.", "Some polarisation reaches 1 per μm at 5.65 eV, and at 5.74 eV all of them do, a spread of 0.10 eV. The first polarisation lies at 46° from c and the last at 23° from a, 85° apart.", "Up to 13 eV, the mean ε₂, smoothed by 0.1 eV, has peaks of 1.7 at 7.2 eV, 1.2 at 8.3 eV and 5.5 at 10.7 eV.", "The onsets share the error of HSE06's gap. In our tests on crystals other than halides to which it gave 4 to 6 eV, HSE06 missed 14 measured band gaps by 0.4 eV on average, nearly always too narrow, and 28 edges of absorption by as much, either way."]}, "run_times": {"this_property": ["HSE06 single point with band energies (12 atoms, 36 k-points, bands at 4 k-points): 16 s on 16 vCPUs (Intel Xeon).", "r²SCAN single point with independent-particle optics (12 atoms, 135 k-points, 73 bands, k·p interpolation between the k-points): 58 s on 4 vCPUs (Intel Xeon).", "r²SCAN single point with independent-particle optics (12 atoms, 135 k-points, 1 k-point for the optics, 21 empty bands): 23 s on 4 vCPUs (Intel Xeon).", "Together these used 9.7 vCPU-minutes."]}}